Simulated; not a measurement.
{"material": "amorphous Mg₀.₇Y₀.₃O₀.₈₄N₀.₂₁ on 4H-SiC", "family": "amorphous insulators on GaN and silicon carbide", "design": {"channel": "4H-SiC", "host": "Mg", "guest": "Y", "share": 0.3, "nitrogen": 0.2}, "what": "one periodic stack of amorphous Mg₀.₇Y₀.₃O₀.₈₄N₀.₂₁ and 4H-SiC(0001), with two interfaces", "formula": "Mg40Y17C120H24N15O55Si120", "method": "Quenched from the melt with the learned potential PET-MAD, and partly relaxed in r²SCAN with the channel's inner planes held. The barriers use this stack's line-up, HSE06 edges for the channel, and dielectric-dependent PBE0 edges for the vibrating glass. The channel is two mirrored halves, whose backs are capped with hydrogen and face each other across a gap.", "check_against_measurements": {"summary": "Barriers for holes were compared with 18 photoemission values from three groups, mostly of simple oxides on GaN. A change of insulator within one group's values was 0.63 eV off, against 1.03 eV for predicting no change, but among the metal oxides alone it was hardly better than predicting no change. Barriers for electrons failed the same check (1.6 eV off, no better than no change), and oxynitrides, the interface's own dipole and the other properties are unchecked.", "properties": {"barrier for holes": {"bar": "missed, with an error in a change of 0.63 eV, where 0.5 was allowed and predicting no change gives 1.03", "least_change_taken_as_resolved": "0.65 eV"}}, "failed": {"barrier for electrons": "an error in a change of 1.63 eV, against a bar of 0.50 and 1.60 for predicting no change"}}, "known_limit": "Against 12 measured cases on GaN and SiC, ten of this method's conduction edges were within about 0.8 eV, as often high as low. MgO's was about 3 eV too low, and that of an oxide of Al and Ti 1.5 eV too high. So a change in the barrier for electrons between insulators was no better than predicting none.", "caveats": ["By our own rule, a cell is partly crystallised if its cations' strongest Bragg peak is over half a perfect crystal's. Glassy ones have 0.15 to 0.4 of it, and some lie between.", "The hybrid's gaps of these glasses can miss those of real films by about 2 eV either way. Silica's is 9.9 eV against a measured 8.9 (Afanas'ev and Stesmans, 2000), and MgO's barriers on GaN are 2.3 eV for holes and 0.1 for electrons, against a measured 1.2 and 2.8 (Supardan and colleagues, 2019)."], "why_null": "On GaN, this method put the conduction edge about 3 eV too low for MgO, and 1.5 eV too high for an oxide of Al and Ti, so it gives no barrier for electrons for insulators like those.", "quench_ps": 13.8, "partly_crystallised": false, "strongest_bragg_peak_of_the_cations": 0.196, "barriers_ev": {"electrons": null, "holes": 1.106}, "r2scan_gap_at_one_k_point_ev": 1.671, "largest_force_left_ev_angstrom": 0.119, "structure_from_learned_potential": {"lattice_angstrom": [[9.228, 5.328, 0.0], [-9.228, 5.328, 0.0], [0.0, 0.0, 46.461]], "sites_fractional": [["Si", 0.9968, 0.5034, 0.5895], ["Si", 0.1683, 0.8378, 0.5911], ["Si", 0.999, 0.003, 0.5904], ["Si", 0.1628, 0.3336, 0.5886], ["Si", 0.333, 0.6709, 0.5888], ["Si", 0.3361, 0.1723, 0.5906], ["Si", 0.4982, 0.5006, 0.5884], ["Si", 0.6662, 0.8381, 0.5899], ["Si", 0.4995, 0.0027, 0.59], ["Si", 0.6653, 0.3396, 0.5924], ["Si", 0.8323, 0.6726, 0.5887], ["Si", 0.8304, 0.1694, 0.5912], ["C", 0.1654, 0.6687, 0.5765], ["C", 0.3341, 0.0032, 0.5765], ["C", 0.1654, 0.1681, 0.5765], ["C", 0.3307, 0.5018, 0.5762], ["C", 0.5002, 0.8366, 0.5763], ["C", 0.5011, 0.337, 0.5757], ["C", 0.6647, 0.6708, 0.5761], ["C", 0.8326, 0.0039, 0.5771], ["C", 0.6661, 0.1707, 0.5776], ["C", 0.832, 0.5044, 0.5766], ["C", 0.0008, 0.8378, 0.5766], ["C", 0.9963, 0.3351, 0.5767], ["Si", 0.1662, 0.667, 0.5357], ["Si", 0.3336, 0.0007, 0.536], ["Si", 0.1665, 0.1665, 0.5358], ["Si", 0.3327, 0.5, 0.5354], ["Si", 0.5001, 0.8342, 0.5355], ["Si", 0.5005, 0.3336, 0.5357], ["Si", 0.6664, 0.6674, 0.5354], ["Si", 0.8332, 0.0008, 0.5359], ["Si", 0.6664, 0.1676, 0.5363], ["Si", 0.8327, 0.5005, 0.5358], ["Si", 0.0006, 0.8344, 0.5358], ["Si", 0.9988, 0.3333, 0.5357], ["C", 0.1667, 0.5, 0.5222], ["C", 0.3333, 0.8333, 0.5222], ["C", 0.1667, 1.0, 0.5222], ["C", 0.3333, 0.3333, 0.5222], ["C", 0.5, 0.6667, 0.5222], ["C", 0.5, 0.1667, 0.5222], ["C", 0.6667, 0.5, 0.5222], ["C", 0.8333, 0.8333, 0.5222], ["C", 0.6667, 1.0, 0.5222], ["C", 0.8333, 0.3333, 0.5222], ["C", 0.0, 0.6667, 0.5222], ["C", 0.0, 0.1667, 0.5222], ["Si", 0.1667, 0.5, 0.4814], ["Si", 0.3333, 0.8333, 0.4814], ["Si", 0.1667, 1.0, 0.4814], ["Si", 0.3333, 0.3333, 0.4814], ["Si", 0.5, 0.6667, 0.4814], ["Si", 0.5, 0.1667, 0.4814], ["Si", 0.6667, 0.5, 0.4814], ["Si", 0.8333, 0.8333, 0.4814], ["Si", 0.6667, 1.0, 0.4814], ["Si", 0.8333, 0.3333, 0.4814], ["Si", 0.0, 0.6667, 0.4814], ["Si", 0.0, 0.1667, 0.4814], ["C", 0.1667, 0.6667, 0.4679], ["C", 0.3333, 0.0, 0.4679], ["C", 0.1667, 0.1667, 0.4679], ["C", 0.3333, 0.5, 0.4679], ["C", 0.5, 0.8333, 0.4679], ["C", 0.5, 0.3333, 0.4679], ["C", 0.6667, 0.6667, 0.4679], ["C", 0.8333, 0.0, 0.4679], ["C", 0.6667, 0.1667, 0.4679], ["C", 0.8333, 0.5, 0.4679], ["C", 0.0, 0.8333, 0.4679], ["C", 0.0, 0.3333, 0.4679], ["Si", 0.1667, 0.6667, 0.4272], ["Si", 0.3333, 0.0, 0.4272], ["Si", 0.1667, 0.1667, 0.4272], ["Si", 0.3333, 0.5, 0.4272], ["Si", 0.5, 0.8333, 0.4272], ["Si", 0.5, 0.3333, 0.4272], ["Si", 0.6667, 0.6667, 0.4272], ["Si", 0.8333, 0.0, 0.4272], ["Si", 0.6667, 0.1667, 0.4272], ["Si", 0.8333, 0.5, 0.4272], ["Si", 0.0, 0.8333, 0.4272], ["Si", 0.0, 0.3333, 0.4272], ["C", 1.0, 0.5, 0.4138], ["C", 0.1667, 0.8333, 0.4138], ["C", 0.0, 0.0, 0.4138], ["C", 0.1667, 0.3333, 0.4138], ["C", 0.3333, 0.6667, 0.4138], ["C", 0.3333, 0.1667, 0.4138], ["C", 0.5, 0.5, 0.4138], ["C", 0.6667, 0.8333, 0.4138], ["C", 0.5, 1.0, 0.4138], ["C", 0.6667, 0.3333, 0.4138], ["C", 0.8333, 0.6667, 0.4138], ["C", 0.8333, 0.1667, 0.4138], ["Si", 1.0, 0.5, 0.3731], ["Si", 0.1667, 0.8333, 0.3731], ["Si", 0.0, 0.0, 0.3731], ["Si", 0.1667, 0.3333, 0.3731], ["Si", 0.3333, 0.6667, 0.3731], ["Si", 0.3333, 0.1667, 0.3731], ["Si", 0.5, 0.5, 0.3731], ["Si", 0.6667, 0.8333, 0.3731], ["Si", 0.5, 1.0, 0.3731], ["Si", 0.6667, 0.3333, 0.3731], ["Si", 0.8333, 0.6667, 0.3731], ["Si", 0.8333, 0.1667, 0.3731], ["C", 0.1667, 0.6667, 0.3595], ["C", 0.3333, 0.0, 0.3595], ["C", 0.1667, 0.1667, 0.3595], ["C", 0.3333, 0.5, 0.3595], ["C", 0.5, 0.8333, 0.3595], ["C", 0.5, 0.3333, 0.3595], ["C", 0.6667, 0.6667, 0.3595], ["C", 0.8333, 0.0, 0.3595], ["C", 0.6667, 0.1667, 0.3595], ["C", 0.8333, 0.5, 0.3595], ["C", 0.0, 0.8333, 0.3595], ["C", 0.0, 0.3333, 0.3595], ["H", 0.1667, 0.6667, 0.3365], ["H", 0.3333, 0.0, 0.3365], ["H", 0.1667, 0.1667, 0.3365], ["H", 0.3333, 0.5, 0.3365], ["H", 0.5, 0.8333, 0.3365], ["H", 0.5, 0.3333, 0.3365], ["H", 0.6667, 0.6667, 0.3365], ["H", 0.8333, 0.0, 0.3365], ["H", 0.6667, 0.1667, 0.3365], ["H", 0.8333, 0.5, 0.3365], ["H", 0.0, 0.8333, 0.3365], ["H", 0.0, 0.3333, 0.3365], ["Si", 0.0003, 0.5029, 0.998], ["Si", 0.1653, 0.8307, 0.0006], ["Si", 0.9999, 0.9987, 0.0006], ["Si", 0.1712, 0.3371, 0.9993], ["Si", 0.3313, 0.6656, 0.9994], ["Si", 0.3349, 0.1686, 0.0082], ["Si", 0.5033, 0.5031, 0.9991], ["Si", 0.6648, 0.8344, 0.9989], ["Si", 0.5022, 0.0026, 0.9981], ["Si", 0.6689, 0.3344, 0.9988], ["Si", 0.8367, 0.6701, 0.9999], ["Si", 0.8369, 0.1664, 0.9981], ["C", 0.1659, 0.6655, 0.0136], ["C", 0.3353, 0.0005, 0.0131], ["C", 0.1671, 0.1682, 0.0137], ["C", 0.3364, 0.5013, 0.0132], ["C", 0.4987, 0.8353, 0.0127], ["C", 0.5028, 0.3355, 0.0137], ["C", 0.6679, 0.6691, 0.0129], ["C", 0.8332, 0.9998, 0.0132], ["C", 0.6688, 0.1673, 0.012], ["C", 0.8335, 0.5003, 0.013], ["C", 0.0016, 0.8347, 0.0144], ["C", 0.002, 0.3352, 0.0121], ["Si", 0.1658, 0.6656, 0.054], ["Si", 0.334, 0.9992, 0.0549], ["Si", 0.166, 0.1671, 0.0551], ["Si", 0.3339, 0.5008, 0.0539], ["Si", 0.5001, 0.8339, 0.0536], ["Si", 0.5014, 0.3347, 0.055], ["Si", 0.6668, 0.6675, 0.0538], ["Si", 0.8327, 0.9996, 0.0539], ["Si", 0.6677, 0.1667, 0.0534], ["Si", 0.8338, 0.4999, 0.0537], ["Si", 0.9995, 0.8328, 0.0545], ["Si", 0.0002, 0.3342, 0.0534], ["C", 0.1667, 0.5, 0.0676], ["C", 0.3333, 0.8333, 0.0676], ["C", 0.1667, 1.0, 0.0676], ["C", 0.3333, 0.3333, 0.0676], ["C", 0.5, 0.6667, 0.0676], ["C", 0.5, 0.1667, 0.0676], ["C", 0.6667, 0.5, 0.0676], ["C", 0.8333, 0.8333, 0.0676], ["C", 0.6667, 1.0, 0.0676], ["C", 0.8333, 0.3333, 0.0676], ["C", 0.0, 0.6667, 0.0676], ["C", 0.0, 0.1667, 0.0676], ["Si", 0.1667, 0.5, 0.1084], ["Si", 0.3333, 0.8333, 0.1084], ["Si", 0.1667, 1.0, 0.1084], ["Si", 0.3333, 0.3333, 0.1084], ["Si", 0.5, 0.6667, 0.1084], ["Si", 0.5, 0.1667, 0.1084], ["Si", 0.6667, 0.5, 0.1084], ["Si", 0.8333, 0.8333, 0.1084], ["Si", 0.6667, 1.0, 0.1084], ["Si", 0.8333, 0.3333, 0.1084], ["Si", 0.0, 0.6667, 0.1084], ["Si", 0.0, 0.1667, 0.1084], ["C", 0.1667, 0.6667, 0.122], ["C", 0.3333, 0.0, 0.122], ["C", 0.1667, 0.1667, 0.122], ["C", 0.3333, 0.5, 0.122], ["C", 0.5, 0.8333, 0.122], ["C", 0.5, 0.3333, 0.122], ["C", 0.6667, 0.6667, 0.122], ["C", 0.8333, 0.0, 0.122], ["C", 0.6667, 0.1667, 0.122], ["C", 0.8333, 0.5, 0.122], ["C", 0.0, 0.8333, 0.122], ["C", 0.0, 0.3333, 0.122], ["Si", 0.1667, 0.6667, 0.1626], ["Si", 0.3333, 0.0, 0.1626], ["Si", 0.1667, 0.1667, 0.1626], ["Si", 0.3333, 0.5, 0.1626], ["Si", 0.5, 0.8333, 0.1626], ["Si", 0.5, 0.3333, 0.1626], ["Si", 0.6667, 0.6667, 0.1626], ["Si", 0.8333, 0.0, 0.1626], ["Si", 0.6667, 0.1667, 0.1626], ["Si", 0.8333, 0.5, 0.1626], ["Si", 0.0, 0.8333, 0.1626], ["Si", 0.0, 0.3333, 0.1626], ["C", 1.0, 0.5, 0.176], ["C", 0.1667, 0.8333, 0.176], ["C", 0.0, 0.0, 0.176], ["C", 0.1667, 0.3333, 0.176], ["C", 0.3333, 0.6667, 0.176], ["C", 0.3333, 0.1667, 0.176], ["C", 0.5, 0.5, 0.176], ["C", 0.6667, 0.8333, 0.176], ["C", 0.5, 1.0, 0.176], ["C", 0.6667, 0.3333, 0.176], ["C", 0.8333, 0.6667, 0.176], ["C", 0.8333, 0.1667, 0.176], ["Si", 1.0, 0.5, 0.2168], ["Si", 0.1667, 0.8333, 0.2168], ["Si", 0.0, 0.0, 0.2168], ["Si", 0.1667, 0.3333, 0.2168], ["Si", 0.3333, 0.6667, 0.2168], ["Si", 0.3333, 0.1667, 0.2168], ["Si", 0.5, 0.5, 0.2168], ["Si", 0.6667, 0.8333, 0.2168], ["Si", 0.5, 1.0, 0.2168], ["Si", 0.6667, 0.3333, 0.2168], ["Si", 0.8333, 0.6667, 0.2168], ["Si", 0.8333, 0.1667, 0.2168], ["C", 0.1667, 0.6667, 0.2303], ["C", 0.3333, 0.0, 0.2303], ["C", 0.1667, 0.1667, 0.2303], ["C", 0.3333, 0.5, 0.2303], ["C", 0.5, 0.8333, 0.2303], ["C", 0.5, 0.3333, 0.2303], ["C", 0.6667, 0.6667, 0.2303], ["C", 0.8333, 0.0, 0.2303], ["C", 0.6667, 0.1667, 0.2303], ["C", 0.8333, 0.5, 0.2303], ["C", 0.0, 0.8333, 0.2303], ["C", 0.0, 0.3333, 0.2303], ["H", 0.1667, 0.6667, 0.2534], ["H", 0.3333, 0.0, 0.2534], ["H", 0.1667, 0.1667, 0.2534], ["H", 0.3333, 0.5, 0.2534], ["H", 0.5, 0.8333, 0.2534], ["H", 0.5, 0.3333, 0.2534], ["H", 0.6667, 0.6667, 0.2534], ["H", 0.8333, 0.0, 0.2534], ["H", 0.6667, 0.1667, 0.2534], ["H", 0.8333, 0.5, 0.2534], ["H", 0.0, 0.8333, 0.2534], ["H", 0.0, 0.3333, 0.2534], ["O", 0.9617, 0.4309, 0.8464], ["N", 0.0731, 0.2241, 0.7348], ["O", 0.3446, 0.4942, 0.6727], ["O", 0.3413, 0.6777, 0.6247], ["Mg", 0.4974, 0.6464, 0.7005], ["O", 0.4581, 0.3472, 0.8362], ["N", 0.4139, 0.8162, 0.8865], ["Y", 0.6125, 0.323, 0.7131], ["Mg", 0.1957, 0.3741, 0.8832], ["O", 0.5026, 0.9969, 0.6262], ["Y", 0.6494, 0.9907, 0.6614], ["O", 0.9778, 0.8523, 0.6807], ["O", 0.6604, 0.8435, 0.9636], ["Y", 0.2543, 0.1745, 0.7568], ["Mg", 0.4114, 0.1561, 0.8234], ["Mg", 0.8651, 0.1985, 0.706], ["Mg", 0.5028, 0.6645, 0.6462], ["Mg", 0.1293, 0.4808, 0.819], ["Mg", 0.1286, 0.4407, 0.7518], ["Mg", 0.9604, 0.9714, 0.7999], ["Mg", 0.1566, 0.9875, 0.9455], ["O", 0.545, 0.0997, 0.8067], ["Mg", 0.9953, 0.1682, 0.6498], ["Y", 0.1848, 0.0187, 0.6545], ["Mg", 0.8213, 0.3324, 0.6511], ["O", 0.8156, 0.4701, 0.8028], ["O", 0.9911, 0.4998, 0.6256], ["N", 0.3977, 0.4701, 0.9015], ["Y", 0.8771, 0.7722, 0.8841], ["O", 0.6654, 0.841, 0.6261], ["Y", 0.7957, 0.6957, 0.712], ["Y", 0.798, 0.2435, 0.8193], ["O", 0.042, 0.5662, 0.7419], ["Mg", 0.7202, 0.9294, 0.8327], ["N", 0.0921, 0.8702, 0.9097], ["Mg", 0.5175, 0.4993, 0.7458], ["O", 0.0006, 0.5063, 0.9625], ["O", 0.1779, 0.3352, 0.9643], ["O", 0.4951, 0.0068, 0.9624], ["Mg", 0.2461, 0.0902, 0.8933], ["O", 0.5121, 0.4937, 0.9644], ["O", 0.9891, 0.0027, 0.6264], ["Mg", 0.5402, 0.0503, 0.8775], ["O", 0.6124, 0.7114, 0.7374], ["O", 0.041, 0.7614, 0.8534], ["Mg", 0.9863, 0.5148, 0.7029], ["O", 0.6828, 0.1897, 0.6818], ["O", 0.0085, 0.315, 0.9045], ["N", 0.332, 0.015, 0.8577], ["O", 0.936, 0.791, 0.7814], ["N", 0.1919, 0.1003, 0.8031], ["N", 0.7148, 0.5015, 0.7452], ["Mg", 0.1186, 0.9653, 0.8421], ["Mg", 0.4731, 0.6615, 0.8806], ["O", 0.6554, 0.3346, 0.964], ["Mg", 0.8427, 0.9852, 0.9443], ["O", 0.1548, 0.6689, 0.6812], ["O", 0.4105, 0.3455, 0.7198], ["O", 0.4848, 0.5291, 0.7852], ["Mg", 0.3342, 0.8402, 0.6509], ["Mg", 0.2096, 0.822, 0.8835], ["O", 0.4946, 0.5033, 0.6239], ["O", 0.4595, 0.792, 0.6788], ["N", 0.6591, 0.6652, 0.6753], ["N", 0.6691, 0.3481, 0.6289], ["Mg", 0.8575, 0.433, 0.763], ["Y", 0.8381, 0.3531, 0.8882], ["O", 0.3292, 0.6628, 0.9646], ["Y", 0.4458, 0.7084, 0.7696], ["Mg", 0.4661, 0.537, 0.8271], ["O", 0.8452, 0.6726, 0.9651], ["Mg", 0.0058, 0.6876, 0.9401], ["N", 0.1687, 0.8342, 0.6273], ["Mg", 0.9215, 0.179, 0.765], ["Mg", 0.3357, 0.9958, 0.7177], ["O", 0.7804, 0.2317, 0.7429], ["Mg", 0.6909, 0.5167, 0.9436], ["Mg", 0.2427, 0.3533, 0.7047], ["O", 0.8532, 0.0336, 0.6819], ["Y", 0.375, 0.8497, 0.8317], ["Mg", 0.6631, 0.518, 0.6468], ["O", 0.0078, 0.0048, 0.9659], ["O", 0.9051, 0.9314, 0.8414], ["Y", 0.987, 0.6795, 0.6529], ["O", 0.3693, 0.0178, 0.6766], ["N", 0.3421, 0.182, 0.6266], ["O", 0.3283, 0.172, 0.9335], ["O", 0.0057, 0.3588, 0.7868], ["Mg", 0.9858, 0.608, 0.8277], ["O", 0.81, 0.0463, 0.7944], ["O", 0.8326, 0.1706, 0.6275], ["Mg", 0.824, 0.8409, 0.6514], ["O", 0.1653, 0.8331, 0.9661], ["Y", 0.7313, 0.6019, 0.7891], ["O", 0.8275, 0.932, 0.9049], ["O", 0.2643, 0.4544, 0.8411], ["O", 0.1526, 0.9776, 0.732], ["O", 0.1557, 0.3311, 0.6245], ["Mg", 0.0329, 0.0465, 0.7058], ["Mg", 0.3032, 0.7194, 0.7112], ["N", 0.7852, 0.5404, 0.9033], ["N", 0.7481, 0.118, 0.8587], ["Y", 0.1357, 0.7798, 0.7665], ["Y", 0.5602, 0.4281, 0.8799], ["O", 0.1611, 0.1931, 0.6753], ["O", 0.8494, 0.1636, 0.9629], ["O", 0.5974, 0.2246, 0.9001], ["O", 0.5307, 0.7951, 0.8125], ["O", 0.1402, 0.1691, 0.8704], ["Y", 0.5677, 0.0575, 0.7632], ["Mg", 0.3446, 0.3699, 0.9398], ["Y", 0.1708, 0.5077, 0.6524], ["Mg", 0.5169, 0.179, 0.939], ["Mg", 0.5045, 0.1657, 0.6456], ["Mg", 0.9196, 0.0914, 0.8775], ["O", 0.4632, 0.1581, 0.7437], ["O", 0.6188, 0.6422, 0.8564], ["Y", 0.4721, 0.8183, 0.9366], ["Mg", 0.3252, 0.3396, 0.6455], ["Mg", 0.0153, 0.3414, 0.9461], ["O", 0.8199, 0.5111, 0.6849], ["Mg", 0.239, 0.261, 0.8336], ["N", 0.3716, 0.8571, 0.7451], ["N", 0.1959, 0.687, 0.8035], ["O", 0.8249, 0.6814, 0.6244], ["O", 0.9878, 0.3578, 0.6797], ["O", 0.3132, 0.5537, 0.7307]]}, "structure_after_r2scan": {"lattice_angstrom": [[9.228, 5.328, 0.0], [-9.228, 5.328, 0.0], [0.0, 0.0, 46.461]], "sites_fractional": [["Si", 0.9967, 0.4996, 0.5894], ["Si", 0.1674, 0.8336, 0.5911], ["Si", 0.9985, 0.9996, 0.5903], ["Si", 0.1625, 0.3304, 0.5885], ["Si", 0.3329, 0.6676, 0.5888], ["Si", 0.3357, 0.1688, 0.5906], ["Si", 0.4976, 0.4975, 0.5882], ["Si", 0.666, 0.8345, 0.5898], ["Si", 0.4991, 0.9991, 0.5899], ["Si", 0.6649, 0.3359, 0.5925], ["Si", 0.832, 0.6693, 0.5886], ["Si", 0.8301, 0.1658, 0.5911], ["C", 0.1653, 0.6655, 0.5765], ["C", 0.3337, 0.9999, 0.5766], ["C", 0.1652, 0.1653, 0.5765], ["C", 0.3304, 0.499, 0.5761], ["C", 0.5, 0.8336, 0.5763], ["C", 0.5007, 0.3341, 0.5757], ["C", 0.6645, 0.6677, 0.5761], ["C", 0.8323, 0.0008, 0.577], ["C", 0.6657, 0.1676, 0.5776], ["C", 0.8319, 0.5014, 0.5766], ["C", 0.0003, 0.8349, 0.5766], ["C", 0.9961, 0.3321, 0.5766], ["Si", 0.1663, 0.6666, 0.5358], ["Si", 0.3335, 0.0001, 0.5361], ["Si", 0.1664, 0.166, 0.5358], ["Si", 0.3325, 0.4995, 0.5354], ["Si", 0.5001, 0.8336, 0.5356], ["Si", 0.5005, 0.3331, 0.5357], ["Si", 0.6663, 0.6669, 0.5354], ["Si", 0.8331, 0.0002, 0.536], ["Si", 0.6663, 0.1671, 0.5364], ["Si", 0.8327, 0.4999, 0.5359], ["Si", 0.0006, 0.8339, 0.5359], ["Si", 0.9988, 0.3328, 0.5357], ["C", 0.1667, 0.5, 0.5222], ["C", 0.3333, 0.8333, 0.5222], ["C", 0.1667, 1.0, 0.5222], ["C", 0.3333, 0.3333, 0.5222], ["C", 0.5, 0.6667, 0.5222], ["C", 0.5, 0.1667, 0.5222], ["C", 0.6667, 0.5, 0.5222], ["C", 0.8333, 0.8333, 0.5222], ["C", 0.6667, 1.0, 0.5222], ["C", 0.8333, 0.3333, 0.5222], ["C", 0.0, 0.6667, 0.5222], ["C", 0.0, 0.1667, 0.5222], ["Si", 0.1667, 0.5, 0.4814], ["Si", 0.3333, 0.8333, 0.4814], ["Si", 0.1667, 1.0, 0.4814], ["Si", 0.3333, 0.3333, 0.4814], ["Si", 0.5, 0.6667, 0.4814], ["Si", 0.5, 0.1667, 0.4814], ["Si", 0.6667, 0.5, 0.4814], ["Si", 0.8333, 0.8333, 0.4814], ["Si", 0.6667, 1.0, 0.4814], ["Si", 0.8333, 0.3333, 0.4814], ["Si", 0.0, 0.6667, 0.4814], ["Si", 0.0, 0.1667, 0.4814], ["C", 0.1667, 0.6667, 0.4679], ["C", 0.3333, 0.0, 0.4679], ["C", 0.1667, 0.1667, 0.4679], ["C", 0.3333, 0.5, 0.4679], ["C", 0.5, 0.8333, 0.4679], ["C", 0.5, 0.3333, 0.4679], ["C", 0.6667, 0.6667, 0.4679], ["C", 0.8333, 0.0, 0.4679], ["C", 0.6667, 0.1667, 0.4679], ["C", 0.8333, 0.5, 0.4679], ["C", 0.0, 0.8333, 0.4679], ["C", 0.0, 0.3333, 0.4679], ["Si", 0.1667, 0.6667, 0.4272], ["Si", 0.3333, 0.0, 0.4272], ["Si", 0.1667, 0.1667, 0.4272], ["Si", 0.3333, 0.5, 0.4272], ["Si", 0.5, 0.8333, 0.4272], ["Si", 0.5, 0.3333, 0.4272], ["Si", 0.6667, 0.6667, 0.4272], ["Si", 0.8333, 0.0, 0.4272], ["Si", 0.6667, 0.1667, 0.4272], ["Si", 0.8333, 0.5, 0.4272], ["Si", 0.0, 0.8333, 0.4272], ["Si", 0.0, 0.3333, 0.4272], ["C", 1.0, 0.5, 0.4138], ["C", 0.1667, 0.8333, 0.4138], ["C", 0.0, 0.0, 0.4138], ["C", 0.1667, 0.3333, 0.4138], ["C", 0.3333, 0.6667, 0.4138], ["C", 0.3333, 0.1667, 0.4138], ["C", 0.5, 0.5, 0.4138], ["C", 0.6667, 0.8333, 0.4138], ["C", 0.5, 1.0, 0.4138], ["C", 0.6667, 0.3333, 0.4138], ["C", 0.8333, 0.6667, 0.4138], ["C", 0.8333, 0.1667, 0.4138], ["Si", 1.0, 0.5, 0.3731], ["Si", 0.1667, 0.8333, 0.3731], ["Si", 0.0, 0.0, 0.3731], ["Si", 0.1667, 0.3333, 0.3731], ["Si", 0.3333, 0.6667, 0.3731], ["Si", 0.3333, 0.1667, 0.3731], ["Si", 0.5, 0.5, 0.3731], ["Si", 0.6667, 0.8333, 0.3731], ["Si", 0.5, 1.0, 0.3731], ["Si", 0.6667, 0.3333, 0.3731], ["Si", 0.8333, 0.6667, 0.3731], ["Si", 0.8333, 0.1667, 0.3731], ["C", 0.1667, 0.6667, 0.3595], ["C", 0.3333, 0.0, 0.3595], ["C", 0.1667, 0.1667, 0.3595], ["C", 0.3333, 0.5, 0.3595], ["C", 0.5, 0.8333, 0.3595], ["C", 0.5, 0.3333, 0.3595], ["C", 0.6667, 0.6667, 0.3595], ["C", 0.8333, 0.0, 0.3595], ["C", 0.6667, 0.1667, 0.3595], ["C", 0.8333, 0.5, 0.3595], ["C", 0.0, 0.8333, 0.3595], ["C", 0.0, 0.3333, 0.3595], ["H", 0.1667, 0.6667, 0.3365], ["H", 0.3333, 0.0, 0.3365], ["H", 0.1667, 0.1667, 0.3365], ["H", 0.3333, 0.5, 0.3365], ["H", 0.5, 0.8333, 0.3365], ["H", 0.5, 0.3333, 0.3365], ["H", 0.6667, 0.6667, 0.3365], ["H", 0.8333, 0.0, 0.3365], ["H", 0.6667, 0.1667, 0.3365], ["H", 0.8333, 0.5, 0.3365], ["H", 0.0, 0.8333, 0.3365], ["H", 0.0, 0.3333, 0.3365], ["Si", 0.0003, 0.5013, 0.9986], ["Si", 0.1655, 0.8291, 0.0011], ["Si", 0.9998, 0.9968, 0.0006], ["Si", 0.1712, 0.3355, 0.9994], ["Si", 0.3309, 0.6636, 0.9995], ["Si", 0.3347, 0.1671, 0.0079], ["Si", 0.5027, 0.5013, 0.9992], ["Si", 0.6651, 0.8326, 0.9991], ["Si", 0.5021, 0.0007, 0.9983], ["Si", 0.6685, 0.3321, 0.9989], ["Si", 0.8364, 0.6682, 0.9998], ["Si", 0.8364, 0.1645, 0.9981], ["C", 0.1662, 0.6642, 0.0139], ["C", 0.3354, 0.9995, 0.0133], ["C", 0.1669, 0.1666, 0.0138], ["C", 0.3362, 0.4999, 0.0133], ["C", 0.4987, 0.8334, 0.0127], ["C", 0.5025, 0.334, 0.0138], ["C", 0.668, 0.6675, 0.0128], ["C", 0.8333, 0.9985, 0.0132], ["C", 0.6689, 0.1657, 0.0121], ["C", 0.8331, 0.4989, 0.0131], ["C", 0.0012, 0.8329, 0.0144], ["C", 0.0018, 0.3335, 0.0123], ["Si", 0.1658, 0.6653, 0.054], ["Si", 0.3339, 0.9994, 0.0549], ["Si", 0.1661, 0.1668, 0.055], ["Si", 0.3339, 0.5005, 0.0538], ["Si", 0.5001, 0.8336, 0.0536], ["Si", 0.501, 0.3341, 0.0549], ["Si", 0.6667, 0.6672, 0.0536], ["Si", 0.8327, 0.9992, 0.0537], ["Si", 0.6677, 0.1663, 0.0533], ["Si", 0.8336, 0.4995, 0.0536], ["Si", 0.9992, 0.8324, 0.0544], ["Si", 0.0002, 0.3339, 0.0533], ["C", 0.1667, 0.5, 0.0676], ["C", 0.3333, 0.8333, 0.0676], ["C", 0.1667, 1.0, 0.0676], ["C", 0.3333, 0.3333, 0.0676], ["C", 0.5, 0.6667, 0.0676], ["C", 0.5, 0.1667, 0.0676], ["C", 0.6667, 0.5, 0.0676], ["C", 0.8333, 0.8333, 0.0676], ["C", 0.6667, 1.0, 0.0676], ["C", 0.8333, 0.3333, 0.0676], ["C", 0.0, 0.6667, 0.0676], ["C", 0.0, 0.1667, 0.0676], ["Si", 0.1667, 0.5, 0.1084], ["Si", 0.3333, 0.8333, 0.1084], ["Si", 0.1667, 1.0, 0.1084], ["Si", 0.3333, 0.3333, 0.1084], ["Si", 0.5, 0.6667, 0.1084], ["Si", 0.5, 0.1667, 0.1084], ["Si", 0.6667, 0.5, 0.1084], ["Si", 0.8333, 0.8333, 0.1084], ["Si", 0.6667, 1.0, 0.1084], ["Si", 0.8333, 0.3333, 0.1084], ["Si", 0.0, 0.6667, 0.1084], ["Si", 0.0, 0.1667, 0.1084], ["C", 0.1667, 0.6667, 0.122], ["C", 0.3333, 0.0, 0.122], ["C", 0.1667, 0.1667, 0.122], ["C", 0.3333, 0.5, 0.122], ["C", 0.5, 0.8333, 0.122], ["C", 0.5, 0.3333, 0.122], ["C", 0.6667, 0.6667, 0.122], ["C", 0.8333, 0.0, 0.122], ["C", 0.6667, 0.1667, 0.122], ["C", 0.8333, 0.5, 0.122], ["C", 0.0, 0.8333, 0.122], ["C", 0.0, 0.3333, 0.122], ["Si", 0.1667, 0.6667, 0.1626], ["Si", 0.3333, 0.0, 0.1626], ["Si", 0.1667, 0.1667, 0.1626], ["Si", 0.3333, 0.5, 0.1626], ["Si", 0.5, 0.8333, 0.1626], ["Si", 0.5, 0.3333, 0.1626], ["Si", 0.6667, 0.6667, 0.1626], ["Si", 0.8333, 0.0, 0.1626], ["Si", 0.6667, 0.1667, 0.1626], ["Si", 0.8333, 0.5, 0.1626], ["Si", 0.0, 0.8333, 0.1626], ["Si", 0.0, 0.3333, 0.1626], ["C", 1.0, 0.5, 0.176], ["C", 0.1667, 0.8333, 0.176], ["C", 0.0, 0.0, 0.176], ["C", 0.1667, 0.3333, 0.176], ["C", 0.3333, 0.6667, 0.176], ["C", 0.3333, 0.1667, 0.176], ["C", 0.5, 0.5, 0.176], ["C", 0.6667, 0.8333, 0.176], ["C", 0.5, 1.0, 0.176], ["C", 0.6667, 0.3333, 0.176], ["C", 0.8333, 0.6667, 0.176], ["C", 0.8333, 0.1667, 0.176], ["Si", 1.0, 0.5, 0.2168], ["Si", 0.1667, 0.8333, 0.2168], ["Si", 0.0, 0.0, 0.2168], ["Si", 0.1667, 0.3333, 0.2168], ["Si", 0.3333, 0.6667, 0.2168], ["Si", 0.3333, 0.1667, 0.2168], ["Si", 0.5, 0.5, 0.2168], ["Si", 0.6667, 0.8333, 0.2168], ["Si", 0.5, 1.0, 0.2168], ["Si", 0.6667, 0.3333, 0.2168], ["Si", 0.8333, 0.6667, 0.2168], ["Si", 0.8333, 0.1667, 0.2168], ["C", 0.1667, 0.6667, 0.2303], ["C", 0.3333, 0.0, 0.2303], ["C", 0.1667, 0.1667, 0.2303], ["C", 0.3333, 0.5, 0.2303], ["C", 0.5, 0.8333, 0.2303], ["C", 0.5, 0.3333, 0.2303], ["C", 0.6667, 0.6667, 0.2303], ["C", 0.8333, 0.0, 0.2303], ["C", 0.6667, 0.1667, 0.2303], ["C", 0.8333, 0.5, 0.2303], ["C", 0.0, 0.8333, 0.2303], ["C", 0.0, 0.3333, 0.2303], ["H", 0.1667, 0.6667, 0.2534], ["H", 0.3333, 0.0, 0.2534], ["H", 0.1667, 0.1667, 0.2534], ["H", 0.3333, 0.5, 0.2534], ["H", 0.5, 0.8333, 0.2534], ["H", 0.5, 0.3333, 0.2534], ["H", 0.6667, 0.6667, 0.2534], ["H", 0.8333, 0.0, 0.2534], ["H", 0.6667, 0.1667, 0.2534], ["H", 0.8333, 0.5, 0.2534], ["H", 0.0, 0.8333, 0.2534], ["H", 0.0, 0.3333, 0.2534], ["O", 0.9505, 0.4048, 0.8462], ["N", 0.074, 0.2142, 0.7345], ["O", 0.3438, 0.4859, 0.6727], ["O", 0.3409, 0.6719, 0.6247], ["Mg", 0.4981, 0.6355, 0.7003], ["O", 0.457, 0.3349, 0.8365], ["N", 0.4092, 0.8009, 0.8871], ["Y", 0.6147, 0.3068, 0.7139], ["Mg", 0.19, 0.361, 0.8838], ["O", 0.5022, 0.9918, 0.6261], ["Y", 0.6495, 0.9838, 0.6608], ["O", 0.9777, 0.8441, 0.6806], ["O", 0.661, 0.841, 0.9638], ["Y", 0.2507, 0.1611, 0.7574], ["Mg", 0.408, 0.1412, 0.8237], ["Mg", 0.8647, 0.1891, 0.7052], ["Mg", 0.5027, 0.6589, 0.6463], ["Mg", 0.1205, 0.4617, 0.8189], ["Mg", 0.1289, 0.4271, 0.7516], ["Mg", 0.9492, 0.9556, 0.8009], ["Mg", 0.1562, 0.9814, 0.9458], ["O", 0.5366, 0.0764, 0.8071], ["Mg", 0.9955, 0.1624, 0.6495], ["Y", 0.1844, 0.0114, 0.6544], ["Mg", 0.8207, 0.3257, 0.651], ["O", 0.806, 0.448, 0.8034], ["O", 0.9914, 0.4941, 0.6256], ["N", 0.3946, 0.4536, 0.9013], ["Y", 0.8806, 0.7591, 0.886], ["O", 0.6651, 0.8351, 0.626], ["Y", 0.7958, 0.6827, 0.7114], ["Y", 0.787, 0.2057, 0.82], ["O", 0.0411, 0.5521, 0.7424], ["Mg", 0.697, 0.8671, 0.8396], ["N", 0.0938, 0.8602, 0.9104], ["Mg", 0.5172, 0.4839, 0.7453], ["O", 0.0007, 0.5039, 0.9632], ["O", 0.1773, 0.3318, 0.9645], ["O", 0.4949, 0.0029, 0.9626], ["Mg", 0.2431, 0.0763, 0.893], ["O", 0.5103, 0.4903, 0.9645], ["O", 0.9901, 0.9978, 0.6263], ["Mg", 0.5332, 0.0329, 0.8777], ["O", 0.6132, 0.6978, 0.7374], ["O", 0.0347, 0.7373, 0.8547], ["Mg", 0.9875, 0.5054, 0.7032], ["O", 0.6836, 0.1816, 0.6816], ["O", 0.0105, 0.3188, 0.9055], ["N", 0.3249, 0.9971, 0.8573], ["O", 0.9322, 0.7718, 0.7846], ["N", 0.187, 0.0846, 0.8034], ["N", 0.7159, 0.4879, 0.7453], ["Mg", 0.1144, 0.9368, 0.8404], ["Mg", 0.4627, 0.6438, 0.8817], ["O", 0.6541, 0.3302, 0.964], ["Mg", 0.843, 0.9817, 0.9443], ["O", 0.1546, 0.6611, 0.6816], ["O", 0.4134, 0.3328, 0.7186], ["O", 0.4753, 0.5067, 0.7846], ["Mg", 0.3339, 0.834, 0.6508], ["Mg", 0.206, 0.8058, 0.8838], ["O", 0.4928, 0.4983, 0.6237], ["O", 0.4603, 0.7842, 0.6789], ["N", 0.6605, 0.658, 0.6751], ["N", 0.6684, 0.3426, 0.6291], ["Mg", 0.8593, 0.4153, 0.7642], ["Y", 0.8341, 0.3382, 0.888], ["O", 0.3279, 0.6593, 0.9647], ["Y", 0.4484, 0.6944, 0.7692], ["Mg", 0.4574, 0.5234, 0.8267], ["O", 0.8449, 0.6688, 0.9649], ["Mg", 0.0101, 0.6814, 0.9417], ["N", 0.167, 0.8267, 0.6275], ["Mg", 0.9189, 0.1654, 0.764], ["Mg", 0.3297, 0.9823, 0.7183], ["O", 0.7757, 0.2169, 0.7421], ["Mg", 0.6893, 0.5119, 0.9439], ["Mg", 0.2449, 0.3425, 0.7046], ["O", 0.8529, 0.0248, 0.6814], ["Y", 0.3723, 0.8343, 0.8315], ["Mg", 0.6605, 0.5122, 0.6461], ["O", 0.0079, 0.0014, 0.9658], ["O", 0.9037, 0.9143, 0.8428], ["Y", 0.9849, 0.6707, 0.6528], ["O", 0.3686, 0.0105, 0.6771], ["N", 0.3414, 0.1751, 0.6267], ["O", 0.3273, 0.1648, 0.9339], ["O", 0.0008, 0.344, 0.786], ["Mg", 0.9759, 0.5859, 0.8281], ["O", 0.8056, 0.0281, 0.7927], ["O", 0.8322, 0.1649, 0.6273], ["Mg", 0.8246, 0.8352, 0.6514], ["O", 0.1675, 0.8308, 0.9667], ["Y", 0.7254, 0.5804, 0.7892], ["O", 0.8222, 0.9168, 0.9053], ["O", 0.2564, 0.4367, 0.841], ["O", 0.1467, 0.9636, 0.7328], ["O", 0.1556, 0.3264, 0.6244], ["Mg", 0.0325, 0.0381, 0.7057], ["Mg", 0.3047, 0.7097, 0.7111], ["N", 0.7788, 0.5256, 0.9032], ["N", 0.7381, 0.0886, 0.8598], ["Y", 0.1309, 0.7636, 0.7674], ["Y", 0.5564, 0.4138, 0.8803], ["O", 0.1596, 0.1846, 0.6752], ["O", 0.8492, 0.1611, 0.963], ["O", 0.5884, 0.2102, 0.8993], ["O", 0.5226, 0.7705, 0.8128], ["O", 0.1358, 0.1583, 0.8717], ["Y", 0.5647, 0.0428, 0.7633], ["Mg", 0.3426, 0.3619, 0.9403], ["Y", 0.1713, 0.5019, 0.6524], ["Mg", 0.5165, 0.1732, 0.9392], ["Mg", 0.5039, 0.1596, 0.6458], ["Mg", 0.9148, 0.0673, 0.8761], ["O", 0.4588, 0.1433, 0.7445], ["O", 0.6124, 0.6448, 0.8556], ["Y", 0.4727, 0.8144, 0.9373], ["Mg", 0.3241, 0.3329, 0.6452], ["Mg", 0.0159, 0.3406, 0.9468], ["O", 0.8223, 0.5029, 0.6853], ["Mg", 0.2347, 0.2434, 0.8348], ["N", 0.3687, 0.8428, 0.7457], ["N", 0.1866, 0.6711, 0.8047], ["O", 0.8252, 0.6759, 0.6243], ["O", 0.9876, 0.3496, 0.6794], ["O", 0.3138, 0.5419, 0.7305]]}, "definitions": "The barrier for holes is the channel's valence edge less the insulator's, and that for electrons is the insulator's conduction edge less the channel's. By our own rule, the glass's valence edge passes over one filled level for every 20 anions, which in oxides usually puts it 0.2 to 0.7 eV under the highest, and with nitrogen can put it further. Its conduction edge passes over up to as many empty levels that are spread over fewer than ten atoms.", "run_times": ["r²SCAN and HSE06 on the channel's crystal (8 atoms): 8 s on 16 vCPUs (Intel Xeon).", "melt, quench and vibrations of the glass with PET-MAD, 6 runs (123 atoms): 876 to 2,279 s each on 4 vCPUs (AMD EPYC, Intel Xeon).", "r²SCAN relaxation of the glass in the DFT code, 6 runs (123 atoms): 94 to 448 s each on 16 vCPUs (AMD EPYC, Intel Xeon).", "levels of the glass in the DFT code, once with HSE06 and twice with dielectric-dependent PBE0, 6 runs (123 atoms): 321 to 802 s each on 16 vCPUs (AMD EPYC, Intel Xeon).", "melt and quench of the insulator on the channel with PET-MAD, 10 runs (295 atoms): 813 to 1,459 s each on 16 vCPUs (AMD EPYC, Intel Xeon).", "r²SCAN relaxation of the stack in the DFT code, 10 runs (391 atoms): 237 to 589 s each on 16 vCPUs (AMD EPYC, Intel Xeon)."]}